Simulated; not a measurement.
{"material": "amorphous Ta₀.₆Hf₀.₄O₂.₃ on 4H-SiC", "family": "amorphous insulators on GaN and silicon carbide", "design": {"channel": "4H-SiC", "host": "Ta", "guest": "Hf", "share": 0.4, "nitrogen": 0}, "what": "one periodic stack of amorphous Ta₀.₆Hf₀.₄O₂.₃ and 4H-SiC(0001), with two interfaces", "formula": "Hf12Ta18C120H24O81Si120", "method": "Quenched from the melt with the learned potential PET-MAD, and partly relaxed in r²SCAN with the channel's inner planes held. The barriers use this stack's line-up, HSE06 edges for the channel, and dielectric-dependent PBE0 edges for the vibrating glass. The channel is two mirrored halves, whose backs are capped with hydrogen and face each other across a gap.", "check_against_measurements": {"summary": "Barriers for holes were compared with 18 photoemission values from three groups, mostly of simple oxides on GaN. A change of insulator within one group's values was 0.63 eV off, against 1.03 eV for predicting no change, but among the metal oxides alone it was hardly better than predicting no change. Barriers for electrons failed the same check (1.6 eV off, no better than no change), and oxynitrides, the interface's own dipole and the other properties are unchecked.", "properties": {"barrier for holes": {"bar": "missed, with an error in a change of 0.63 eV, where 0.5 was allowed and predicting no change gives 1.03", "least_change_taken_as_resolved": "0.65 eV"}}, "failed": {"barrier for electrons": "an error in a change of 1.63 eV, against a bar of 0.50 and 1.60 for predicting no change"}}, "known_limit": "Against 12 measured cases on GaN and SiC, ten of this method's conduction edges were within about 0.8 eV, as often high as low. MgO's was about 3 eV too low, and that of an oxide of Al and Ti 1.5 eV too high. So a change in the barrier for electrons between insulators was no better than predicting none.", "caveats": ["By our own rule, a cell is partly crystallised if its cations' strongest Bragg peak is over half a perfect crystal's. Glassy ones have 0.15 to 0.4 of it, and some lie between.", "The hybrid's gaps of these glasses can miss those of real films by about 2 eV either way. Silica's is 9.9 eV against a measured 8.9 (Afanas'ev and Stesmans, 2000), and MgO's barriers on GaN are 2.3 eV for holes and 0.1 for electrons, against a measured 1.2 and 2.8 (Supardan and colleagues, 2019)."], "quench_ps": 13.8, "partly_crystallised": false, "strongest_bragg_peak_of_the_cations": 0.428, "barriers_ev": {"electrons": 0.467, "holes": 2.029}, "r2scan_gap_at_one_k_point_ev": 2.263, "largest_force_left_ev_angstrom": 0.354, "structure_from_learned_potential": {"lattice_angstrom": [[9.228, 5.328, 0.0], [-9.228, 5.328, 0.0], [0.0, 0.0, 46.135]], "sites_fractional": [["Si", 0.9998, 0.5011, 0.5929], ["Si", 0.1657, 0.8346, 0.5917], ["Si", 0.003, 0.0033, 0.5958], ["Si", 0.17, 0.3361, 0.5923], ["Si", 0.3317, 0.6683, 0.5935], ["Si", 0.332, 0.1637, 0.594], ["Si", 0.4932, 0.5006, 0.5961], ["Si", 0.6571, 0.8369, 0.5983], ["Si", 0.4963, 0.9982, 0.592], ["Si", 0.6671, 0.3347, 0.5931], ["Si", 0.8304, 0.6659, 0.5941], ["Si", 0.8396, 0.1689, 0.5971], ["C", 0.1658, 0.6679, 0.5798], ["C", 0.3311, 1.0, 0.5789], ["C", 0.1669, 0.1669, 0.5801], ["C", 0.3331, 0.5033, 0.5795], ["C", 0.4976, 0.8324, 0.5797], ["C", 0.4978, 0.3345, 0.5815], ["C", 0.6631, 0.6691, 0.5835], ["C", 0.8315, 0.9984, 0.5832], ["C", 0.6693, 0.1665, 0.5814], ["C", 0.8332, 0.5018, 0.5796], ["C", 0.9974, 0.8345, 0.5807], ["C", 0.0004, 0.3345, 0.5806], ["Si", 0.1668, 0.6668, 0.539], ["Si", 0.3328, 0.0, 0.5387], ["Si", 0.1665, 0.1663, 0.5394], ["Si", 0.3337, 0.5008, 0.5392], ["Si", 0.5001, 0.8328, 0.5393], ["Si", 0.4992, 0.3338, 0.54], ["Si", 0.6657, 0.6676, 0.5408], ["Si", 0.8324, 0.9993, 0.5409], ["Si", 0.668, 0.1666, 0.54], ["Si", 0.8333, 0.5005, 0.5391], ["Si", 0.9991, 0.8338, 0.5395], ["Si", 0.9994, 0.333, 0.5396], ["C", 0.1667, 0.5, 0.5259], ["C", 0.3333, 0.8333, 0.5259], ["C", 0.1667, 1.0, 0.5259], ["C", 0.3333, 0.3333, 0.5259], ["C", 0.5, 0.6667, 0.5259], ["C", 0.5, 0.1667, 0.5259], ["C", 0.6667, 0.5, 0.5259], ["C", 0.8333, 0.8333, 0.5259], ["C", 0.6667, 1.0, 0.5259], ["C", 0.8333, 0.3333, 0.5259], ["C", 0.0, 0.6667, 0.5259], ["C", 0.0, 0.1667, 0.5259], ["Si", 0.1667, 0.5, 0.4848], ["Si", 0.3333, 0.8333, 0.4848], ["Si", 0.1667, 1.0, 0.4848], ["Si", 0.3333, 0.3333, 0.4848], ["Si", 0.5, 0.6667, 0.4848], ["Si", 0.5, 0.1667, 0.4848], ["Si", 0.6667, 0.5, 0.4848], ["Si", 0.8333, 0.8333, 0.4848], ["Si", 0.6667, 1.0, 0.4848], ["Si", 0.8333, 0.3333, 0.4848], ["Si", 0.0, 0.6667, 0.4848], ["Si", 0.0, 0.1667, 0.4848], ["C", 0.1667, 0.6667, 0.4712], ["C", 0.3333, 0.0, 0.4712], ["C", 0.1667, 0.1667, 0.4712], ["C", 0.3333, 0.5, 0.4712], ["C", 0.5, 0.8333, 0.4712], ["C", 0.5, 0.3333, 0.4712], ["C", 0.6667, 0.6667, 0.4712], ["C", 0.8333, 0.0, 0.4712], ["C", 0.6667, 0.1667, 0.4712], ["C", 0.8333, 0.5, 0.4712], ["C", 0.0, 0.8333, 0.4712], ["C", 0.0, 0.3333, 0.4712], ["Si", 0.1667, 0.6667, 0.4303], ["Si", 0.3333, 0.0, 0.4303], ["Si", 0.1667, 0.1667, 0.4303], ["Si", 0.3333, 0.5, 0.4303], ["Si", 0.5, 0.8333, 0.4303], ["Si", 0.5, 0.3333, 0.4303], ["Si", 0.6667, 0.6667, 0.4303], ["Si", 0.8333, 0.0, 0.4303], ["Si", 0.6667, 0.1667, 0.4303], ["Si", 0.8333, 0.5, 0.4303], ["Si", 0.0, 0.8333, 0.4303], ["Si", 0.0, 0.3333, 0.4303], ["C", 1.0, 0.5, 0.4167], ["C", 0.1667, 0.8333, 0.4167], ["C", 0.0, 0.0, 0.4167], ["C", 0.1667, 0.3333, 0.4167], ["C", 0.3333, 0.6667, 0.4167], ["C", 0.3333, 0.1667, 0.4167], ["C", 0.5, 0.5, 0.4167], ["C", 0.6667, 0.8333, 0.4167], ["C", 0.5, 1.0, 0.4167], ["C", 0.6667, 0.3333, 0.4167], ["C", 0.8333, 0.6667, 0.4167], ["C", 0.8333, 0.1667, 0.4167], ["Si", 1.0, 0.5, 0.3757], ["Si", 0.1667, 0.8333, 0.3757], ["Si", 0.0, 0.0, 0.3757], ["Si", 0.1667, 0.3333, 0.3757], ["Si", 0.3333, 0.6667, 0.3757], ["Si", 0.3333, 0.1667, 0.3757], ["Si", 0.5, 0.5, 0.3757], ["Si", 0.6667, 0.8333, 0.3757], ["Si", 0.5, 1.0, 0.3757], ["Si", 0.6667, 0.3333, 0.3757], ["Si", 0.8333, 0.6667, 0.3757], ["Si", 0.8333, 0.1667, 0.3757], ["C", 0.1667, 0.6667, 0.362], ["C", 0.3333, 0.0, 0.362], ["C", 0.1667, 0.1667, 0.362], ["C", 0.3333, 0.5, 0.362], ["C", 0.5, 0.8333, 0.362], ["C", 0.5, 0.3333, 0.362], ["C", 0.6667, 0.6667, 0.362], ["C", 0.8333, 0.0, 0.362], ["C", 0.6667, 0.1667, 0.362], ["C", 0.8333, 0.5, 0.362], ["C", 0.0, 0.8333, 0.362], ["C", 0.0, 0.3333, 0.362], ["H", 0.1667, 0.6667, 0.3388], ["H", 0.3333, 0.0, 0.3388], ["H", 0.1667, 0.1667, 0.3388], ["H", 0.3333, 0.5, 0.3388], ["H", 0.5, 0.8333, 0.3388], ["H", 0.5, 0.3333, 0.3388], ["H", 0.6667, 0.6667, 0.3388], ["H", 0.8333, 0.0, 0.3388], ["H", 0.6667, 0.1667, 0.3388], ["H", 0.8333, 0.5, 0.3388], ["H", 0.0, 0.8333, 0.3388], ["H", 0.0, 0.3333, 0.3388], ["Si", 0.0035, 0.5042, 0.0007], ["Si", 0.1656, 0.8361, 0.0005], ["Si", 0.0031, 0.0034, 0.0001], ["Si", 0.1638, 0.3342, 0.0001], ["Si", 0.3343, 0.6726, 0.9995], ["Si", 0.3361, 0.1739, 0.9997], ["Si", 0.5006, 0.5012, 0.0015], ["Si", 0.6648, 0.8337, 0.9985], ["Si", 0.5038, 0.0068, 0.0005], ["Si", 0.6666, 0.3381, 0.0004], ["Si", 0.8359, 0.674, 0.9999], ["Si", 0.8335, 0.1727, 0.0004], ["C", 0.1678, 0.6708, 0.0141], ["C", 0.334, 0.0042, 0.0127], ["C", 0.168, 0.1704, 0.0137], ["C", 0.332, 0.5025, 0.0128], ["C", 0.5018, 0.8376, 0.0132], ["C", 0.5011, 0.3356, 0.0147], ["C", 0.6673, 0.6701, 0.0136], ["C", 0.8334, 0.0026, 0.012], ["C", 0.6688, 0.1725, 0.0144], ["C", 0.8352, 0.5048, 0.0128], ["C", 0.0013, 0.8378, 0.0144], ["C", 0.0004, 0.3363, 0.0142], ["Si", 0.1669, 0.6674, 0.0547], ["Si", 0.3334, 0.0008, 0.0542], ["Si", 0.167, 0.1673, 0.0546], ["Si", 0.3327, 0.5003, 0.0543], ["Si", 0.5004, 0.834, 0.0542], ["Si", 0.5001, 0.3333, 0.055], ["Si", 0.667, 0.6676, 0.0545], ["Si", 0.833, 0.0002, 0.0539], ["Si", 0.6671, 0.1677, 0.0548], ["Si", 0.8336, 0.5009, 0.0543], ["Si", 0.0002, 0.8341, 0.0548], ["Si", 0.0001, 0.3337, 0.0548], ["C", 0.1667, 0.5, 0.0681], ["C", 0.3333, 0.8333, 0.0681], ["C", 0.1667, 1.0, 0.0681], ["C", 0.3333, 0.3333, 0.0681], ["C", 0.5, 0.6667, 0.0681], ["C", 0.5, 0.1667, 0.0681], ["C", 0.6667, 0.5, 0.0681], ["C", 0.8333, 0.8333, 0.0681], ["C", 0.6667, 1.0, 0.0681], ["C", 0.8333, 0.3333, 0.0681], ["C", 0.0, 0.6667, 0.0681], ["C", 0.0, 0.1667, 0.0681], ["Si", 0.1667, 0.5, 0.1092], ["Si", 0.3333, 0.8333, 0.1092], ["Si", 0.1667, 1.0, 0.1092], ["Si", 0.3333, 0.3333, 0.1092], ["Si", 0.5, 0.6667, 0.1092], ["Si", 0.5, 0.1667, 0.1092], ["Si", 0.6667, 0.5, 0.1092], ["Si", 0.8333, 0.8333, 0.1092], ["Si", 0.6667, 1.0, 0.1092], ["Si", 0.8333, 0.3333, 0.1092], ["Si", 0.0, 0.6667, 0.1092], ["Si", 0.0, 0.1667, 0.1092], ["C", 0.1667, 0.6667, 0.1228], ["C", 0.3333, 0.0, 0.1228], ["C", 0.1667, 0.1667, 0.1228], ["C", 0.3333, 0.5, 0.1228], ["C", 0.5, 0.8333, 0.1228], ["C", 0.5, 0.3333, 0.1228], ["C", 0.6667, 0.6667, 0.1228], ["C", 0.8333, 0.0, 0.1228], ["C", 0.6667, 0.1667, 0.1228], ["C", 0.8333, 0.5, 0.1228], ["C", 0.0, 0.8333, 0.1228], ["C", 0.0, 0.3333, 0.1228], ["Si", 0.1667, 0.6667, 0.1637], ["Si", 0.3333, 0.0, 0.1637], ["Si", 0.1667, 0.1667, 0.1637], ["Si", 0.3333, 0.5, 0.1637], ["Si", 0.5, 0.8333, 0.1637], ["Si", 0.5, 0.3333, 0.1637], ["Si", 0.6667, 0.6667, 0.1637], ["Si", 0.8333, 0.0, 0.1637], ["Si", 0.6667, 0.1667, 0.1637], ["Si", 0.8333, 0.5, 0.1637], ["Si", 0.0, 0.8333, 0.1637], ["Si", 0.0, 0.3333, 0.1637], ["C", 1.0, 0.5, 0.1773], ["C", 0.1667, 0.8333, 0.1773], ["C", 0.0, 0.0, 0.1773], ["C", 0.1667, 0.3333, 0.1773], ["C", 0.3333, 0.6667, 0.1773], ["C", 0.3333, 0.1667, 0.1773], ["C", 0.5, 0.5, 0.1773], ["C", 0.6667, 0.8333, 0.1773], ["C", 0.5, 1.0, 0.1773], ["C", 0.6667, 0.3333, 0.1773], ["C", 0.8333, 0.6667, 0.1773], ["C", 0.8333, 0.1667, 0.1773], ["Si", 1.0, 0.5, 0.2183], ["Si", 0.1667, 0.8333, 0.2183], ["Si", 0.0, 0.0, 0.2183], ["Si", 0.1667, 0.3333, 0.2183], ["Si", 0.3333, 0.6667, 0.2183], ["Si", 0.3333, 0.1667, 0.2183], ["Si", 0.5, 0.5, 0.2183], ["Si", 0.6667, 0.8333, 0.2183], ["Si", 0.5, 1.0, 0.2183], ["Si", 0.6667, 0.3333, 0.2183], ["Si", 0.8333, 0.6667, 0.2183], ["Si", 0.8333, 0.1667, 0.2183], ["C", 0.1667, 0.6667, 0.232], ["C", 0.3333, 0.0, 0.232], ["C", 0.1667, 0.1667, 0.232], ["C", 0.3333, 0.5, 0.232], ["C", 0.5, 0.8333, 0.232], ["C", 0.5, 0.3333, 0.232], ["C", 0.6667, 0.6667, 0.232], ["C", 0.8333, 0.0, 0.232], ["C", 0.6667, 0.1667, 0.232], ["C", 0.8333, 0.5, 0.232], ["C", 0.0, 0.8333, 0.232], ["C", 0.0, 0.3333, 0.232], ["H", 0.1667, 0.6667, 0.2552], ["H", 0.3333, 0.0, 0.2552], ["H", 0.1667, 0.1667, 0.2552], ["H", 0.3333, 0.5, 0.2552], ["H", 0.5, 0.8333, 0.2552], ["H", 0.5, 0.3333, 0.2552], ["H", 0.6667, 0.6667, 0.2552], ["H", 0.8333, 0.0, 0.2552], ["H", 0.6667, 0.1667, 0.2552], ["H", 0.8333, 0.5, 0.2552], ["H", 0.0, 0.8333, 0.2552], ["H", 0.0, 0.3333, 0.2552], ["O", 0.9115, 0.3217, 0.8579], ["Ta", 0.3888, 0.3554, 0.7697], ["O", 0.9846, 0.6022, 0.6882], ["O", 0.3544, 0.3286, 0.9158], ["O", 0.8385, 0.3177, 0.9185], ["O", 0.2755, 0.1759, 0.7948], ["O", 0.586, 0.7982, 0.8784], ["O", 0.3265, 0.6667, 0.6296], ["O", 0.021, 0.0058, 0.9645], ["O", 0.0227, 0.695, 0.9174], ["O", 0.0493, 0.2313, 0.9097], ["Hf", 0.179, 0.1719, 0.9352], ["O", 0.17, 0.1551, 0.86], ["Ta", 0.998, 0.6675, 0.6508], ["O", 0.6192, 0.573, 0.9162], ["O", 0.703, 0.8867, 0.8059], ["Ta", 0.0426, 0.2439, 0.8643], ["O", 0.4688, 0.2902, 0.742], ["O", 0.4493, 0.8113, 0.7513], ["O", 0.3858, 0.688, 0.6817], ["O", 0.5027, 0.4898, 0.9666], ["O", 0.1452, 0.9937, 0.9175], ["Ta", 0.2839, 0.8093, 0.8123], ["O", 0.8769, 0.0493, 0.8626], ["O", 0.6213, 0.8463, 0.6333], ["O", 0.8014, 0.6686, 0.7905], ["O", 0.7173, 0.4934, 0.6863], ["Hf", 0.8607, 0.8715, 0.7732], ["O", 0.6137, 0.8947, 0.6949], ["O", 0.3571, 0.7913, 0.8527], ["Hf", 0.6643, 0.2962, 0.6682], ["O", 0.5253, 0.0334, 0.9656], ["O", 0.6006, 0.1115, 0.8568], ["O", 0.6848, 0.6667, 0.7111], ["O", 0.3531, 0.8648, 0.9106], ["O", 0.1843, 0.3437, 0.6275], ["O", 0.5254, 0.4392, 0.798], ["O", 0.9703, 0.9433, 0.8147], ["O", 0.1512, 0.5215, 0.9159], ["O", 0.467, 0.5036, 0.631], ["Hf", 0.2098, 0.714, 0.9347], ["O", 0.8409, 0.6579, 0.6302], ["O", 0.0161, 0.8371, 0.6755], ["O", 0.2211, 0.4342, 0.8637], ["O", 0.1536, 0.8284, 0.6282], ["Hf", 0.5184, 0.7234, 0.7236], ["O", 0.8395, 0.5478, 0.7384], ["O", 0.4721, 0.9784, 0.6263], ["O", 0.756, 0.1791, 0.8036], ["O", 0.6499, 0.0074, 0.9161], ["Ta", 0.8744, 0.6861, 0.7098], ["Ta", 0.017, 0.2731, 0.7828], ["O", 0.4172, 0.4683, 0.687], ["Ta", 0.3188, 0.5109, 0.6569], ["Ta", 0.5391, 0.432, 0.7087], ["O", 0.9796, 0.4196, 0.7723], ["Hf", 0.6198, 0.9672, 0.7744], ["O", 0.2027, 0.3492, 0.7677], ["O", 0.4504, 0.9565, 0.7979], ["O", 0.2891, 0.6299, 0.8099], ["O", 0.8333, 0.1946, 0.9647], ["Ta", 0.2075, 0.0027, 0.6593], ["O", 0.6353, 0.3763, 0.8481], ["O", 0.0064, 0.521, 0.6286], ["Hf", 0.654, 0.777, 0.9215], ["O", 0.325, 0.1355, 0.629], ["O", 0.0589, 0.2481, 0.821], ["O", 0.8141, 0.7033, 0.8498], ["O", 0.1444, 0.3943, 0.6758], ["O", 0.554, 0.2334, 0.9168], ["O", 0.9545, 0.8299, 0.7394], ["O", 0.6942, 0.8459, 0.7506], ["O", 0.8732, 0.1783, 0.6319], ["O", 0.6563, 0.3362, 0.9646], ["Hf", 0.9315, 0.5771, 0.777], ["O", 0.1216, 0.7459, 0.7878], ["O", 0.6785, 0.3442, 0.6277], ["O", 0.02, 0.5023, 0.9652], ["O", 0.4606, 0.5205, 0.7427], ["O", 0.5599, 0.6261, 0.836], ["Ta", 0.5273, 0.3911, 0.9344], ["O", 0.486, 0.2592, 0.6879], ["Ta", 0.4855, 0.8792, 0.6599], ["Ta", 0.9894, 0.8277, 0.9353], ["O", 0.8526, 0.8555, 0.9132], ["O", 0.9246, 0.0887, 0.7674], ["O", 0.8264, 0.467, 0.813], ["O", 0.6562, 0.8221, 0.9631], ["O", 0.1395, 0.316, 0.964], ["Ta", 0.0134, 0.3635, 0.9355], ["O", 0.3308, 0.6842, 0.9646], ["O", 0.8162, 0.2992, 0.6941], ["O", 0.9142, 0.0989, 0.6949], ["O", 0.8505, 0.6972, 0.965], ["O", 0.6963, 0.1109, 0.7423], ["Ta", 0.1626, 0.0623, 0.8256], ["O", 0.3264, 0.9283, 0.6734], ["O", 0.1533, 0.8279, 0.9648], ["O", 0.1814, 0.1375, 0.6787], ["O", 0.6121, 0.084, 0.6717], ["Hf", 0.5054, 0.939, 0.8815], ["Ta", 0.6894, 0.5442, 0.8257], ["Ta", 0.7495, 0.1065, 0.704], ["O", 0.3396, 0.1957, 0.9643], ["Hf", 0.0345, 0.1885, 0.6593], ["O", 0.031, 0.0213, 0.6313], ["Ta", 0.661, 0.1665, 0.9374], ["Hf", 0.7599, 0.855, 0.8447], ["O", 0.2264, 0.9331, 0.8341], ["Ta", 0.7449, 0.2745, 0.8363], ["Hf", 0.3727, 0.6099, 0.8462]]}, "structure_after_r2scan": {"lattice_angstrom": [[9.228, 5.328, 0.0], [-9.228, 5.328, 0.0], [0.0, 0.0, 46.135]], "sites_fractional": [["Si", 0.0022, 0.5067, 0.5941], ["Si", 0.1699, 0.8387, 0.5912], ["Si", 0.998, 0.0052, 0.5947], ["Si", 0.1668, 0.3338, 0.592], ["Si", 0.3327, 0.6673, 0.5939], ["Si", 0.3315, 0.1648, 0.5925], ["Si", 0.4942, 0.4994, 0.5943], ["Si", 0.6595, 0.8362, 0.5969], ["Si", 0.4982, 0.0004, 0.594], ["Si", 0.6659, 0.3363, 0.594], ["Si", 0.8335, 0.6703, 0.594], ["Si", 0.8315, 0.1716, 0.5974], ["C", 0.1682, 0.6696, 0.5799], ["C", 0.3349, 0.0019, 0.5788], ["C", 0.1655, 0.167, 0.5796], ["C", 0.3313, 0.5019, 0.5794], ["C", 0.4972, 0.8336, 0.5804], ["C", 0.4986, 0.335, 0.5807], ["C", 0.6649, 0.6695, 0.5827], ["C", 0.8288, 0.0022, 0.5824], ["C", 0.6663, 0.1687, 0.5813], ["C", 0.8335, 0.5036, 0.5806], ["C", 0.9994, 0.8373, 0.5806], ["C", 0.9985, 0.3362, 0.5816], ["Si", 0.1673, 0.6669, 0.5392], ["Si", 0.334, 0.0003, 0.5387], ["Si", 0.1663, 0.1663, 0.5392], ["Si", 0.3331, 0.5006, 0.5391], ["Si", 0.4996, 0.8333, 0.5397], ["Si", 0.4997, 0.3335, 0.5396], ["Si", 0.6664, 0.6675, 0.5404], ["Si", 0.8318, 0.0003, 0.5406], ["Si", 0.667, 0.1666, 0.5401], ["Si", 0.8334, 0.5005, 0.5396], ["Si", 0.9994, 0.8342, 0.5395], ["Si", 0.9989, 0.3334, 0.54], ["C", 0.1667, 0.5, 0.5259], ["C", 0.3333, 0.8333, 0.5259], ["C", 0.1667, 1.0, 0.5259], ["C", 0.3333, 0.3333, 0.5259], ["C", 0.5, 0.6667, 0.5259], ["C", 0.5, 0.1667, 0.5259], ["C", 0.6667, 0.5, 0.5259], ["C", 0.8333, 0.8333, 0.5259], ["C", 0.6667, 1.0, 0.5259], ["C", 0.8333, 0.3333, 0.5259], ["C", 0.0, 0.6667, 0.5259], ["C", 0.0, 0.1667, 0.5259], ["Si", 0.1667, 0.5, 0.4848], ["Si", 0.3333, 0.8333, 0.4848], ["Si", 0.1667, 1.0, 0.4848], ["Si", 0.3333, 0.3333, 0.4848], ["Si", 0.5, 0.6667, 0.4848], ["Si", 0.5, 0.1667, 0.4848], ["Si", 0.6667, 0.5, 0.4848], ["Si", 0.8333, 0.8333, 0.4848], ["Si", 0.6667, 1.0, 0.4848], ["Si", 0.8333, 0.3333, 0.4848], ["Si", 0.0, 0.6667, 0.4848], ["Si", 0.0, 0.1667, 0.4848], ["C", 0.1667, 0.6667, 0.4712], ["C", 0.3333, 0.0, 0.4712], ["C", 0.1667, 0.1667, 0.4712], ["C", 0.3333, 0.5, 0.4712], ["C", 0.5, 0.8333, 0.4712], ["C", 0.5, 0.3333, 0.4712], ["C", 0.6667, 0.6667, 0.4712], ["C", 0.8333, 0.0, 0.4712], ["C", 0.6667, 0.1667, 0.4712], ["C", 0.8333, 0.5, 0.4712], ["C", 0.0, 0.8333, 0.4712], ["C", 0.0, 0.3333, 0.4712], ["Si", 0.1667, 0.6667, 0.4303], ["Si", 0.3333, 0.0, 0.4303], ["Si", 0.1667, 0.1667, 0.4303], ["Si", 0.3333, 0.5, 0.4303], ["Si", 0.5, 0.8333, 0.4303], ["Si", 0.5, 0.3333, 0.4303], ["Si", 0.6667, 0.6667, 0.4303], ["Si", 0.8333, 0.0, 0.4303], ["Si", 0.6667, 0.1667, 0.4303], ["Si", 0.8333, 0.5, 0.4303], ["Si", 0.0, 0.8333, 0.4303], ["Si", 0.0, 0.3333, 0.4303], ["C", 1.0, 0.5, 0.4167], ["C", 0.1667, 0.8333, 0.4167], ["C", 0.0, 0.0, 0.4167], ["C", 0.1667, 0.3333, 0.4167], ["C", 0.3333, 0.6667, 0.4167], ["C", 0.3333, 0.1667, 0.4167], ["C", 0.5, 0.5, 0.4167], ["C", 0.6667, 0.8333, 0.4167], ["C", 0.5, 1.0, 0.4167], ["C", 0.6667, 0.3333, 0.4167], ["C", 0.8333, 0.6667, 0.4167], ["C", 0.8333, 0.1667, 0.4167], ["Si", 1.0, 0.5, 0.3757], ["Si", 0.1667, 0.8333, 0.3757], ["Si", 0.0, 0.0, 0.3757], ["Si", 0.1667, 0.3333, 0.3757], ["Si", 0.3333, 0.6667, 0.3757], ["Si", 0.3333, 0.1667, 0.3757], ["Si", 0.5, 0.5, 0.3757], ["Si", 0.6667, 0.8333, 0.3757], ["Si", 0.5, 1.0, 0.3757], ["Si", 0.6667, 0.3333, 0.3757], ["Si", 0.8333, 0.6667, 0.3757], ["Si", 0.8333, 0.1667, 0.3757], ["C", 0.1667, 0.6667, 0.362], ["C", 0.3333, 0.0, 0.362], ["C", 0.1667, 0.1667, 0.362], ["C", 0.3333, 0.5, 0.362], ["C", 0.5, 0.8333, 0.362], ["C", 0.5, 0.3333, 0.362], ["C", 0.6667, 0.6667, 0.362], ["C", 0.8333, 0.0, 0.362], ["C", 0.6667, 0.1667, 0.362], ["C", 0.8333, 0.5, 0.362], ["C", 0.0, 0.8333, 0.362], ["C", 0.0, 0.3333, 0.362], ["H", 0.1667, 0.6667, 0.3388], ["H", 0.3333, 0.0, 0.3388], ["H", 0.1667, 0.1667, 0.3388], ["H", 0.3333, 0.5, 0.3388], ["H", 0.5, 0.8333, 0.3388], ["H", 0.5, 0.3333, 0.3388], ["H", 0.6667, 0.6667, 0.3388], ["H", 0.8333, 0.0, 0.3388], ["H", 0.6667, 0.1667, 0.3388], ["H", 0.8333, 0.5, 0.3388], ["H", 0.0, 0.8333, 0.3388], ["H", 0.0, 0.3333, 0.3388], ["Si", 0.0026, 0.4993, 0.0001], ["Si", 0.1635, 0.8304, 0.0005], ["Si", 0.0009, 0.9977, 0.0002], ["Si", 0.1622, 0.3296, 0.0001], ["Si", 0.3337, 0.6678, 0.9997], ["Si", 0.3348, 0.1696, 0.0004], ["Si", 0.502, 0.5005, 0.9995], ["Si", 0.6638, 0.8306, 0.9991], ["Si", 0.5024, 0.0008, 0.0007], ["Si", 0.6649, 0.3317, 0.0003], ["Si", 0.8317, 0.669, 0.9996], ["Si", 0.8327, 0.1678, 0.0007], ["C", 0.1666, 0.6662, 0.0139], ["C", 0.3326, 0.9998, 0.0125], ["C", 0.1663, 0.166, 0.0137], ["C", 0.3323, 0.4981, 0.0121], ["C", 0.5001, 0.8333, 0.0136], ["C", 0.5007, 0.3345, 0.0139], ["C", 0.6656, 0.6662, 0.0137], ["C", 0.833, 0.9993, 0.0123], ["C", 0.6674, 0.1676, 0.0144], ["C", 0.834, 0.5007, 0.012], ["C", 0.9989, 0.8321, 0.0141], ["C", 0.9993, 0.3326, 0.0141], ["Si", 0.1666, 0.6665, 0.0546], ["Si", 0.333, 0.9998, 0.0542], ["Si", 0.1665, 0.1665, 0.0546], ["Si", 0.3332, 0.4995, 0.054], ["Si", 0.5001, 0.8332, 0.0544], ["Si", 0.5001, 0.3337, 0.0547], ["Si", 0.6663, 0.6665, 0.0545], ["Si", 0.833, 0.9996, 0.0541], ["Si", 0.6669, 0.1669, 0.0549], ["Si", 0.8335, 0.5002, 0.0541], ["Si", 0.9996, 0.8329, 0.0547], ["Si", 0.9999, 0.3332, 0.0548], ["C", 0.1667, 0.5, 0.0681], ["C", 0.3333, 0.8333, 0.0681], ["C", 0.1667, 1.0, 0.0681], ["C", 0.3333, 0.3333, 0.0681], ["C", 0.5, 0.6667, 0.0681], ["C", 0.5, 0.1667, 0.0681], ["C", 0.6667, 0.5, 0.0681], ["C", 0.8333, 0.8333, 0.0681], ["C", 0.6667, 1.0, 0.0681], ["C", 0.8333, 0.3333, 0.0681], ["C", 0.0, 0.6667, 0.0681], ["C", 0.0, 0.1667, 0.0681], ["Si", 0.1667, 0.5, 0.1092], ["Si", 0.3333, 0.8333, 0.1092], ["Si", 0.1667, 1.0, 0.1092], ["Si", 0.3333, 0.3333, 0.1092], ["Si", 0.5, 0.6667, 0.1092], ["Si", 0.5, 0.1667, 0.1092], ["Si", 0.6667, 0.5, 0.1092], ["Si", 0.8333, 0.8333, 0.1092], ["Si", 0.6667, 1.0, 0.1092], ["Si", 0.8333, 0.3333, 0.1092], ["Si", 0.0, 0.6667, 0.1092], ["Si", 0.0, 0.1667, 0.1092], ["C", 0.1667, 0.6667, 0.1228], ["C", 0.3333, 0.0, 0.1228], ["C", 0.1667, 0.1667, 0.1228], ["C", 0.3333, 0.5, 0.1228], ["C", 0.5, 0.8333, 0.1228], ["C", 0.5, 0.3333, 0.1228], ["C", 0.6667, 0.6667, 0.1228], ["C", 0.8333, 0.0, 0.1228], ["C", 0.6667, 0.1667, 0.1228], ["C", 0.8333, 0.5, 0.1228], ["C", 0.0, 0.8333, 0.1228], ["C", 0.0, 0.3333, 0.1228], ["Si", 0.1667, 0.6667, 0.1637], ["Si", 0.3333, 0.0, 0.1637], ["Si", 0.1667, 0.1667, 0.1637], ["Si", 0.3333, 0.5, 0.1637], ["Si", 0.5, 0.8333, 0.1637], ["Si", 0.5, 0.3333, 0.1637], ["Si", 0.6667, 0.6667, 0.1637], ["Si", 0.8333, 0.0, 0.1637], ["Si", 0.6667, 0.1667, 0.1637], ["Si", 0.8333, 0.5, 0.1637], ["Si", 0.0, 0.8333, 0.1637], ["Si", 0.0, 0.3333, 0.1637], ["C", 1.0, 0.5, 0.1773], ["C", 0.1667, 0.8333, 0.1773], ["C", 0.0, 0.0, 0.1773], ["C", 0.1667, 0.3333, 0.1773], ["C", 0.3333, 0.6667, 0.1773], ["C", 0.3333, 0.1667, 0.1773], ["C", 0.5, 0.5, 0.1773], ["C", 0.6667, 0.8333, 0.1773], ["C", 0.5, 1.0, 0.1773], ["C", 0.6667, 0.3333, 0.1773], ["C", 0.8333, 0.6667, 0.1773], ["C", 0.8333, 0.1667, 0.1773], ["Si", 1.0, 0.5, 0.2183], ["Si", 0.1667, 0.8333, 0.2183], ["Si", 0.0, 0.0, 0.2183], ["Si", 0.1667, 0.3333, 0.2183], ["Si", 0.3333, 0.6667, 0.2183], ["Si", 0.3333, 0.1667, 0.2183], ["Si", 0.5, 0.5, 0.2183], ["Si", 0.6667, 0.8333, 0.2183], ["Si", 0.5, 1.0, 0.2183], ["Si", 0.6667, 0.3333, 0.2183], ["Si", 0.8333, 0.6667, 0.2183], ["Si", 0.8333, 0.1667, 0.2183], ["C", 0.1667, 0.6667, 0.232], ["C", 0.3333, 0.0, 0.232], ["C", 0.1667, 0.1667, 0.232], ["C", 0.3333, 0.5, 0.232], ["C", 0.5, 0.8333, 0.232], ["C", 0.5, 0.3333, 0.232], ["C", 0.6667, 0.6667, 0.232], ["C", 0.8333, 0.0, 0.232], ["C", 0.6667, 0.1667, 0.232], ["C", 0.8333, 0.5, 0.232], ["C", 0.0, 0.8333, 0.232], ["C", 0.0, 0.3333, 0.232], ["H", 0.1667, 0.6667, 0.2552], ["H", 0.3333, 0.0, 0.2552], ["H", 0.1667, 0.1667, 0.2552], ["H", 0.3333, 0.5, 0.2552], ["H", 0.5, 0.8333, 0.2552], ["H", 0.5, 0.3333, 0.2552], ["H", 0.6667, 0.6667, 0.2552], ["H", 0.8333, 0.0, 0.2552], ["H", 0.6667, 0.1667, 0.2552], ["H", 0.8333, 0.5, 0.2552], ["H", 0.0, 0.8333, 0.2552], ["H", 0.0, 0.3333, 0.2552], ["O", 0.8789, 0.2335, 0.8608], ["Ta", 0.3736, 0.2954, 0.7685], ["O", 0.9591, 0.5915, 0.687], ["O", 0.3455, 0.3086, 0.9156], ["O", 0.8322, 0.308, 0.9187], ["O", 0.311, 0.1354, 0.7989], ["O", 0.5631, 0.7203, 0.89], ["O", 0.3349, 0.6593, 0.6306], ["O", 0.0175, 0.9934, 0.9646], ["O", 0.021, 0.6815, 0.9172], ["O", 0.0262, 0.1967, 0.9117], ["Hf", 0.1695, 0.1594, 0.9361], ["O", 0.153, 0.0862, 0.8591], ["Ta", 0.0116, 0.6952, 0.6511], ["O", 0.6369, 0.5082, 0.9149], ["O", 0.7094, 0.8025, 0.8127], ["Ta", 0.0191, 0.1636, 0.8657], ["O", 0.4334, 0.2129, 0.7398], ["O", 0.4527, 0.7605, 0.7502], ["O", 0.395, 0.6448, 0.6827], ["O", 0.517, 0.5017, 0.9634], ["O", 0.1339, 0.9832, 0.9165], ["Ta", 0.2912, 0.7343, 0.817], ["O", 0.8637, 0.9666, 0.8654], ["O", 0.628, 0.8359, 0.6321], ["O", 0.8006, 0.5913, 0.793], ["O", 0.6895, 0.3882, 0.6921], ["Hf", 0.8521, 0.7901, 0.7775], ["O", 0.6229, 0.8403, 0.6966], ["O", 0.35, 0.7157, 0.8582], ["Hf", 0.6871, 0.2361, 0.6625], ["O", 0.5235, 0.0167, 0.9656], ["O", 0.5773, 0.0266, 0.8556], ["O", 0.6504, 0.5655, 0.714], ["O", 0.3457, 0.8427, 0.9118], ["O", 0.1731, 0.3319, 0.6275], ["O", 0.5235, 0.4082, 0.7945], ["O", 0.0187, 0.896, 0.807], ["O", 0.1495, 0.502, 0.9153], ["O", 0.4677, 0.4943, 0.629], ["Hf", 0.2007, 0.6909, 0.9356], ["O", 0.8546, 0.6812, 0.6305], ["O", 0.0881, 0.8635, 0.6743], ["O", 0.1914, 0.3551, 0.8673], ["O", 0.176, 0.8441, 0.6273], ["Hf", 0.5124, 0.6628, 0.7235], ["O", 0.8264, 0.4455, 0.7445], ["O", 0.4907, 0.9931, 0.6294], ["O", 0.7526, 0.108, 0.8043], ["O", 0.6574, 0.0016, 0.9143], ["Ta", 0.8339, 0.5734, 0.7172], ["Ta", 0.9881, 0.1854, 0.7852], ["O", 0.4147, 0.4069, 0.6801], ["Ta", 0.3178, 0.4826, 0.6557], ["Ta", 0.5006, 0.3427, 0.705], ["O", 0.979, 0.3477, 0.7747], ["Hf", 0.627, 0.8958, 0.7751], ["O", 0.1723, 0.2435, 0.7696], ["O", 0.4596, 0.8699, 0.8013], ["O", 0.296, 0.5537, 0.816], ["O", 0.8325, 0.1842, 0.9648], ["Ta", 0.2764, 0.0218, 0.6609], ["O", 0.6003, 0.2879, 0.8439], ["O", 0.0173, 0.5412, 0.6294], ["Hf", 0.6434, 0.6885, 0.9314], ["O", 0.3259, 0.141, 0.6273], ["O", 0.0335, 0.1821, 0.8233], ["O", 0.8067, 0.6321, 0.8494], ["O", 0.1517, 0.3704, 0.678], ["O", 0.536, 0.1931, 0.9167], ["O", 0.9286, 0.7348, 0.7423], ["O", 0.6753, 0.7494, 0.7551], ["O", 0.8357, 0.1866, 0.6334], ["O", 0.6494, 0.3186, 0.9646], ["Hf", 0.9335, 0.5032, 0.7822], ["O", 0.1275, 0.6663, 0.7927], ["O", 0.6727, 0.3424, 0.6291], ["O", 0.0202, 0.4935, 0.9645], ["O", 0.4128, 0.4391, 0.7385], ["O", 0.5421, 0.538, 0.8448], ["Ta", 0.5138, 0.3426, 0.9348], ["O", 0.4628, 0.1712, 0.6803], ["Ta", 0.4866, 0.8384, 0.6607], ["Ta", 0.9883, 0.815, 0.9347], ["O", 0.8316, 0.8029, 0.9131], ["O", 0.8818, 0.9975, 0.7701], ["O", 0.8192, 0.3943, 0.8169], ["O", 0.6551, 0.816, 0.964], ["O", 0.1362, 0.3066, 0.9641], ["Ta", 0.0057, 0.346, 0.935], ["O", 0.33, 0.673, 0.9648], ["O", 0.8314, 0.2454, 0.6928], ["O", 0.9185, 0.0468, 0.6957], ["O", 0.8315, 0.6873, 0.9641], ["O", 0.6947, 0.0485, 0.7444], ["Ta", 0.1881, 0.0049, 0.8263], ["O", 0.3387, 0.8722, 0.6736], ["O", 0.1461, 0.8138, 0.9648], ["O", 0.1968, 0.1312, 0.6758], ["O", 0.616, 0.0334, 0.6759], ["Hf", 0.4989, 0.8766, 0.8858], ["Ta", 0.67, 0.4696, 0.8257], ["Ta", 0.7543, 0.0526, 0.706], ["O", 0.3394, 0.1911, 0.9647], ["Hf", 0.0371, 0.166, 0.6615], ["O", 0.0018, 0.0229, 0.6297], ["Ta", 0.6598, 0.143, 0.9371], ["Hf", 0.7296, 0.7621, 0.8537], ["O", 0.2463, 0.8733, 0.8366], ["Ta", 0.7231, 0.1938, 0.8369], ["Hf", 0.3568, 0.5298, 0.8544]]}, "definitions": "The barrier for holes is the channel's valence edge less the insulator's, and that for electrons is the insulator's conduction edge less the channel's. By our own rule, the glass's valence edge passes over one filled level for every 20 anions, which in oxides usually puts it 0.2 to 0.7 eV under the highest, and with nitrogen can put it further. Its conduction edge passes over up to as many empty levels that are spread over fewer than ten atoms.", "run_times": ["r²SCAN and HSE06 on the channel's crystal (8 atoms): 8 s on 16 vCPUs (Intel Xeon).", "melt, quench and vibrations of the glass with PET-MAD, 6 runs (99 atoms): 2,014 to 2,420 s each on 4 vCPUs (AMD EPYC).", "r²SCAN relaxation of the glass in the DFT code, 6 runs (99 atoms): 110 to 450 s each on 16 vCPUs (AMD EPYC, Intel Xeon).", "levels of the glass in the DFT code, once with HSE06 and twice with dielectric-dependent PBE0, 6 runs (99 atoms): 310 to 580 s each on 16 vCPUs (AMD EPYC, Intel Xeon).", "melt and quench of the insulator on the channel with PET-MAD, 10 runs (279 atoms): 1,137 to 3,322 s each on 16 vCPUs (AMD EPYC, Intel Xeon).", "r²SCAN relaxation of the stack in the DFT code, 10 runs (375 atoms): 276 to 710 s each on 16 vCPUs (AMD EPYC, Intel Xeon)."]}